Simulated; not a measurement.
{"formula": "Sn3O4", "space_group": "P4_2/mbc", "property": "point defect", "of": {"defect": "C on O's site", "site": ["O", "8h", 0.1002, 0.6246, 0]}, "method": {"name": "DD-RSH-CAM supercell at one k-point, with the atoms held where r²SCAN left them after a search in PBEsol, and corrected for its size", "program": "VASP 6.6.1, with our DFT code for the band gap and the permittivities, and pydefect 0.10.1 for the correction", "known_error": "Four deep acceptors' levels were 0.4 to 1.2 eV deeper than measured."}, "notes": ["VASP then ran DD-RSH-CAM on four of the defect's structures and on the perfect cell, with the atoms held. Those are the states that were stable in r²SCAN or might become so, and the hybrid hasn't tested any other charge. The valence-band top is the perfect cell's highest level, moved by r²SCAN's step from its k-point to the true top, and the gap of 2.9 eV is DD-RSH-CAM's by our DFT code. These values leave out spin–orbit coupling, which hardly changes the ground state's gap. DD-RSH-CAM's share of exact exchange falls from 100% at short range to 19% at long range, which is the inverse of the crystal's electronic permittivity, and is half way between at 0.4 Å.", "Only the nearest neighbours are listed, so longer bonds may be left out.", "In our tests on nine oxides of Zn, Cd or main-group metals, DD-RSH-CAM's gap was always wider than the measured one, by 0.7 eV on average. So this gap may be too wide, and levels may lie nearer one edge or both than is given.", "The remaining notes are on the crystal's structure and ground state.", "The gap in r²SCAN is typically 20 to 30% too narrow, by our tests."], "caution": "Some of these results are doubtful; see the notes after them.", "values": {"host_band_gap_eV": 2.91, "stable_charges": [0, -1, -2], "further_charges_may_be_stable": true, "transition_levels": [{"charges": "0/-1", "above_valence_band_eV": 1.21, "below_conduction_band_eV": 1.69}, {"charges": "-1/-2", "above_valence_band_eV": 1.57, "below_conduction_band_eV": 1.33}]}, "structure": {"cell": {"a": 8.678, "c": 6.222}, "sites": [["Sn", "4d", 0, 0.5, 0.25], ["Sn", "8h", 0.1482, 0.1657, 0], ["O", "8g", 0.3314, 0.8314, 0.25], ["O", "8h", 0.1002, 0.6246, 0]], "relaxed_in": "r²SCAN", "starting_structure": "a guess, made by putting other elements into another crystal's structure, and relaxing or resizing it with learned potentials"}, "ground_state": {"method": "r²SCAN", "program": "our DFT code", "energy_above_hull_meV_per_atom": 38, "magnetic_order": "none"}, "notes_on_the_results": {"notes": ["Charges from 0 to −2 were calculated, in a supercell of 56 atoms whose images lie 10.7 Å apart. There, at one mean-value k-point, away from Γ, VASP relaxed ten defect structures with PBEsol, and then, with r²SCAN, the best at each charge that the defect held. A relaxation stops, often at its first step in the second functional, once it is predicted to gain under 4 meV more in the first or 8 meV in the second, and that gain is counted. One that runs out of steps may have up to 50 meV left. The size correction (after Kumagai and Oba) uses a static permittivity of 11.0 to 14.0 by axis. Of two sites it is on the one that is lowest at a charge of −2, by 0.92 eV in PBEsol. Its other charges were started only there, and on another site its levels may differ.", "As the Fermi level rises through the gap, the defect's charge goes from 0 to −1, then −2. (0/−1) lies 1.21 eV above the valence-band top and 1.69 eV below the conduction-band bottom. (−1/−2) lies 1.57 eV above the valence-band top and 1.33 eV below the conduction-band bottom. No positive state was found to be stable in the gap.", "Counting from the valence-band top, the study from r²SCAN's energies, in HSE06's gap of 2.4 eV, has (0/−1) unsettled at 0.76 eV; (−1/−2) at 1.41 eV. That puts (−1/−2) 0.95 eV below HSE06's conduction-band bottom. That study's energy at a charge of −1 isn't plain r²SCAN's, whose self-interaction tends to spread a carrier. The trapped hole's energy is taken from its orbital, as calculated in the same structure without that carrier.", "At a charge of −2, it has 4 Sn at 2.12 to 2.27 Å, where O had 3 Sn at 2.08 to 2.21 Å. At a charge of −1, with one unpaired electron and 59% of the atoms' spin on one C and one Sn, it has 4 Sn at 2.15 to 2.36 Å, where O had 3 Sn at 2.08 to 2.21 Å, and lies 0.3 Å off the site. At a charge of 0, it has 4 Sn at 2.18 to 2.27 Å, where O had 3 Sn at 2.08 to 2.21 Å, and lies 0.4 Å off the site.", "With self-interaction taken out, the study in r²SCAN traps a hole 1.41 eV from the valence-band top, at a charge of −1. Methods can differ by half an eV or more on such a carrier, even on one structure.", "No run was made at a positive charge, since the search stops where PBEsol shows no level of the defect's own for more holes, so such a state isn't ruled out."]}, "run_times": {"this_property": ["Our DFT code, r²SCAN DFPT permittivity and Born charges with their ground state (28 atoms, 45 k-points, further k-points of its own for the field's response): 41 s on 16 vCPUs (AMD EPYC).", "Our DFT code, RPA@r²SCAN dielectric matrix at one q-point with its ground state (28 atoms, 2 k-points, 1,954 empty bands, 150 eV screening cutoff): 1.8 min on 16 vCPUs (AMD EPYC).", "Our DFT code, DD-RSH-CAM single point (28 atoms, 36 k-points): 3.4 min on 16 vCPUs (AMD EPYC).", "Our DFT code, DD-RSH-CAM's screened stand-in single point with band energies (28 atoms, 36 k-points, bands at 1 k-point): 3.3 min on 16 vCPUs (AMD EPYC).", "Our DFT code, r²SCAN single point (28 atoms, 24 k-points): 18 s on 4 vCPUs (AMD EPYC).", "Our DFT code, HSE06 single point with band energies (28 atoms, 36 k-points, bands at 1 k-point): 2.6 min on 16 vCPUs (AMD EPYC).", "Our DFT code, r²SCAN single point with band energies (28 atoms, 54 k-points, bands at 4 k-points): 30 s on 4 vCPUs (AMD EPYC).", "Our DFT code, r²SCAN DFPT Γ-point phonons, permittivity and Born charges with their ground state (28 atoms, 45 k-points, further k-points of its own for the field's response): 2.0 min on 16 vCPUs (AMD EPYC).", "pydefect, finite-size charge corrections, 22 runs: 2 to 5 s each on 4 vCPUs, summing to 65 s.", "Its runs, timed or not, include those on the perfect crystal, and the semilocal search for the defect's structures."]}}